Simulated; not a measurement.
{"formula": "CaAl", "space_group": "Pbcm", "property": "plasma frequency and Fermi velocity", "method": {"name": "r²SCAN", "program": "The DFT code and BoltzTraP2 26.3.1", "known_error": "In our tests on 28 metals, its plasma frequencies missed the measured ones by 13% in the median and were mostly too high, most of all in the magnets Fe and FeSn, at 1.7 and 2.6 times the measured."}, "notes": ["BoltzTraP2 interpolated the bands from 616 irreducible k-points. The sums over the Fermi surface are at 300 K, without spin–orbit coupling. The plasma frequency is Drude's, unscreened. All electrons are taken to have one mean free path λ, which isn't calculated. Correlations that make electrons heavier are left out."], "structure": {"cell": {"a": 6.07, "b": 11.888, "c": 5.746}, "sites": [["Ca", "4d", 0.1009, 0.166, 0.25], ["Ca", "4d", 0.3411, 0.4812, 0.25], ["Al", "4c", 0.5921, 0.25, 0], ["Al", "4d", 0.1652, 0.8979, 0.25]], "relaxed_in": "r²SCAN", "starting_structure": "a calculated one from the Alexandria database"}, "values": {"plasma_frequency_eV": 2.53, "rms_fermi_velocity_1e5_m_per_s": 3.03, "resistivity_times_mean_free_path_1e-16_ohm_m2": 26.0, "lowest_plasma_frequency_eV": 2.02, "highest_plasma_frequency_eV": 2.78, "resistivity_times_mean_free_path_along_best_axis_1e-16_ohm_m2": 22.5, "resistivity_times_mean_free_path_along_worst_axis_1e-16_ohm_m2": 36.2}, "ground_state": {"method": "r²SCAN", "program": "dft", "energy_above_hull_meV_per_atom": 14, "magnetic_order": "none"}, "notes_on_the_results": {"notes": ["The plasma frequency is 2.78 eV along b, 2.72 along c and 2.02 along a, with a root mean square of 2.53. On their own k-mesh, these sums have 0.69 states per eV and atom at the Fermi level.", "The resistivity times λ is 22.5 × 10⁻¹⁶ Ω m² along b, 23.2 along c and 36.2 along a, with a harmonic mean of 26.0.", "The remaining notes are on the crystal's structure and ground state.", "Another structure of this formula, one built by analogy with a form of EuAl, in space group Pmmn, lies 14 meV per atom below the crystal."]}, "run_times": {"this_property": ["r²SCAN single point with band energies, 7 runs (16 atoms, 120 k-points): from 10 s (bands at 42 k-points) to 42 s (bands at 616 k-points) on 16 vCPUs (Intel Xeon), summing to 2.9 min.", "BoltzTraP2, band interpolation and Boltzmann transport, 4 runs (16 atoms, 7 bands): from 3 s (42 irreducible k-points) to 4 s (616 irreducible k-points) on 4 vCPUs (Intel Xeon), summing to 13 s.", "Together these used 48 vCPU-minutes."]}}